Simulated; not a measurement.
{"film": "amorphous In–Ga oxide (In:Ga = 1:2)", "defect": "two H in an oxygen vacancy", "method": "Plane-wave PAW DFT in VASP 6.6.1, with the potentials In_d, Ga_d_GW, Zn, O and H, at 450 eV, in a periodic amorphous cell of about 72 metal atoms, made self-consistent at the one k-point (¼, ¼, ¼). Each run begins with a rough one in PBEsol, which in a charged cell gives a BRMIX warning, as it starts from neutral atoms. Every run is a single point at a structure that r²SCAN relaxed in our DFT code, in a cell that a learned potential had quenched. A defect's structure is a minimum from a search about one site. It needn't be the lowest there, nor its charge the stable one. The cell has one defect for about 100 O, and a uniform background cancels any charge. Its O are matched to the perfect film's by the least movement, which also names any vacant site, and a distance from the defect is from the nearest of that site and its H. r²SCAN and LAK are meta-GGAs, and HSE06 is a screened hybrid. A shift is a core electron's binding energy, as XPS sees it, less its element's mean in the perfect cell. An initial-state shift has no hole, and is that of the depth of r²SCAN's 1s level, for the metals too. A shift with the hole comes from the cost in total energy of taking an electron from one atom's O 1s, In 3d, Ga 2p or Zn 2p shell and out of the cell, while the valence electrons relax, without spin, and the atoms and the other core electrons are held. That cost less the 1s level's depth is set against its mean over eight O, or two atoms of that metal, drawn at random from the perfect cell, and the difference is added to the initial-state shift. A defect's cell is aligned with the perfect one on the levels of the half of the atoms that lie furthest from the defect. The atoms described are any hydroxyl's O, the nearest metal to any H on metal and, where electrons are trapped, the nearby metal or pair of metals whose spheres gain most s electrons in r²SCAN. Beside an H, those must also match the metals that hold the electrons in our DFT code. If that leaves no O or no metal, the most changed one is added, which is that within 4 Å whose 1s level the defect moves most, up or down. In, Ga and Zn count as bonded to O within 2.65, 2.35 and 2.5 Å, and to H within 2.45, 2.2 and 2.25, and H to O within 1.3.", "film's_making": "The film is modelled by 8 cubic, periodic and stoichiometric cells of 180 atoms, with no surface and no hydrogen of their own. A learned potential cooled each from a melt, at 10 K/ps from 1,900 to 700 K, at no pressure. r²SCAN relaxed the cells to zero pressure, though a cube keeps a shear stress of about 1 GPa, and aged them: it put a vacancy (neutral, and +2) or a proton at each O, or a hydride beside each metal atom, relaxed, undid that and relaxed again, and kept any form that was over 0.04 eV lower with no O–O or metal–metal bond. A wider search can still find lower ones. A sputtered or ALD film isn't made so, and its structure may differ.", "known_errors": "An initial-state shift can have the wrong sign beside a defect: in our first 450 or so defects, r²SCAN's hole added 0.4 to 1.0 eV at a hydroxyl, and took 0.3 to 1.0 eV from a metal with trapped electrons, 0.2 ± 0.1 from a hydride's metal and 0.1 ± 0.2 from an O beside a vacancy. Beside a charged defect that was alone, with no free carriers, the shifts would be roughly 0.2 eV higher for each positive charge and lower for each negative one, which can be 100% of them, and that isn't added. The few drawn atoms leave the zero of the shifts with a hole unsure by about 0.04 eV, or 8% of a shift of 0.5 eV. In five defects' cells, a cutoff of 600 eV or four k-points moved r²SCAN's shifts by at most 0.01 eV, or 2% of their mean size. Between gases, such shifts were within about 5% of those of PySCF with all electrons, though each metal had only two or three gases. No larger cell was tried, and no second code has repeated a film.", "lab_check": "Against hydroxyls' measured O 1s shifts in eight crystalline hydroxides and oxyhydroxides, r²SCAN's were 14% (0.16 eV) off on average, mostly too small, which passes our bar of 25%. LAK's and HSE06's were 12% off. In amorphous InGaZnO₄, ZnGa₂O₄ and ZnAl₂O₄, seven separations of O 1s from a metal's line, less the same in that metal's own oxide, were 92% (0.23 eV) off in r²SCAN, which misses that bar, though the sources themselves scatter by 0.1 to 0.3 eV. The shifts of metal–metal bonds in GaSe and InSe had the right sign and were 33% too small, but are too few for a test. No shift at a vacancy or a hydride was checked.", "series": "XPS shifts: pairs of H in oxygen vacancies in amorphous In–Ga oxide (In:Ga = 1:2)", "cell": {"name": "cell 4, site 120", "atoms_with_no_defect": "In24 Ga48 O108", "side_Å": 13.1, "film's_density_g/cm³": 5.82}, "charge": "+2", "hydrogen_is": "one H on metal and a hydroxyl", "metals_about_the_vacant_site_in_the_perfect_film": "Ga3", "atoms_within_4_Å_of_the_defect_or_described_below,_by_their_numbers_in_this_cell,_xyz_in_Å": "the vacant site: 0.23 -0.47 0.24; H 179: 0.00 0.00 0.00; H 180: -2.89 -1.06 0.49; O 103: -3.33 -0.18 0.40; Ga 37: 0.06 0.23 -1.66; O 148: -2.45 -2.79 0.09; Ga 32: 0.30 1.13 1.58; Ga 48: 1.18 -2.54 0.74; O 165: 2.45 -1.29 0.13; Ga 38: -5.18 -0.48 -0.09; Ga 39: -2.55 1.41 1.06; O 142: 1.96 1.69 0.54; O 77: -1.34 0.41 2.33; O 168: -0.90 2.46 0.92; Ga 57: 2.79 0.40 -0.45; O 124: 1.78 0.68 -2.06; O 92: -0.83 -1.19 -2.43; O 152: -0.95 1.70 -2.08; O 84: -4.98 -1.89 -1.26; O 151: 0.50 -3.06 -1.00; O 86: 1.36 -1.50 2.70; Ga 51: -1.27 -2.68 -1.36; Ga 71: -2.18 -3.76 1.71; O 98: -3.62 -3.06 2.78; O 162: -0.35 -3.21 1.68; In 16: -4.08 -3.69 -1.08; O 100: -6.03 -0.75 1.51; O 139: -3.28 -0.20 -2.90; O 173: -3.14 2.26 -0.67; O 130: 1.20 1.54 3.10; In 13: -5.68 -2.68 2.28; Ga 63: -2.80 1.43 -2.27; O 153: -3.86 2.19 2.06; O 90: -5.66 0.49 -1.56; In 10: -1.02 3.51 -0.99; Ga 49: 0.19 -2.72 3.39; Ga 52: -1.59 -0.24 4.05; O 158: -5.38 -4.06 0.69; O 85: -2.37 -3.76 -2.37", "atoms": [{"line": "O 1s of atom 103", "is": "a hydroxyl's O", "neighbours_(and_how_many_O_each_metal_has)": "Ga at 1.89 Å (5 O), Ga at 1.94 Å (4 O); H at 0.984 Å", "from_the_defect_Å": 0.98, "in_the_perfect_film": "Ga at 1.88 Å (5 O), Ga at 1.90 Å (4 O), Ga at 1.92 Å (4 O)", "moved_from_there_Å": 0.39, "initial-state_shift_in_r²SCAN_eV": 0.71, "of_which_the_change_from_the_perfect_film_eV": 0.67, "shift_with_the_hole_eV": {"r²SCAN": 1.5, "LAK": 1.61, "HSE06": 1.51}}, {"line": "Ga 2p of atom 37", "is": "the nearest metal to an H on metal", "neighbours": "O at 1.83, 1.83 and 1.84 Å; H at 1.68 Å; nearest metal Ga at 3.00 Å", "from_the_defect_Å": 1.68, "in_the_perfect_film": "O at 1.83, 1.83, 1.85 and 1.88 Å; nearest metal Ga at 3.01 Å", "moved_from_there_Å": 0.15, "initial-state_shift_in_r²SCAN_eV": 0.54, "of_which_the_change_from_the_perfect_film_eV": 0.39, "shift_with_the_hole_eV": {"r²SCAN": 0.33, "LAK": 0.34, "HSE06": 0.36}}], "other_atoms_within_4_Å": {"columns": "the atom (and its neighbours), its distance from the defect in Å, its initial-state shift in r²SCAN, and the change in that from the perfect film, in eV", "rows": ["O 148 (InGa2) 1.83 0.16 0.46", "Ga 32 (4 O and 1 H, was 4 O) 1.97 0.62 0.42", "Ga 48 (5 O, was 6 O) 2.33 0.21 0.15", "O 165 (Ga3, was InGa3) 2.37 -0.29 0.05", "Ga 38 (4 O) 2.43 -0.24 0.02", "Ga 39 (5 O) 2.55 0.32 0.21", "O 142 (In2Ga2, was In2Ga) 2.64 0.48 0.49", "O 77 (Ga3) 2.72 0.31 0.21", "O 168 (In2Ga2) 2.78 0.58 0.34", "Ga 57 (4 O) 2.79 -0.23 0.10", "O 124 (InGa2) 2.81 0.47 0.10", "O 92 (Ga3) 2.83 0.49 0.16", "O 152 (InGa2) 2.85 0.46 0.31", "O 84 (InGa2) 2.85 -0.83 0.03", "O 151 (Ga3) 2.89 0.42 0.22", "O 86 (Ga3) 2.90 -0.19 -0.07", "Ga 51 (4 O) 2.95 0.28 0.18", "Ga 71 (5 O) 3.05 0.24 0.21", "O 98 (In2Ga) 3.13 -0.07 0.06", "O 162 (Ga3) 3.15 0.10 0.36", "In 16 (6 O) 3.28 -0.35 0.24", "O 100 (In2Ga) 3.31 0.09 -0.15", "O 139 (Ga3) 3.52 0.06 0.11", "O 173 (In2Ga2) 3.52 0.29 0.49", "O 130 (InGa2) 3.63 -0.26 0.06", "In 13 (5 O) 3.69 0.05 -0.08", "Ga 63 (4 O) 3.72 0.48 0.34", "O 153 (InGa2) 3.73 0.19 -0.03", "O 90 (InGa2) 3.78 -0.68 -0.02", "In 10 (6 O) 3.79 0.35 0.15", "Ga 49 (4 O) 3.88 -0.26 0.00", "Ga 52 (4 O) 3.88 0.33 0.02", "O 158 (In3Ga) 3.90 0.24 0.12", "O 85 (InGa2) 3.97 -0.15 0.18"]}, "initial-state_shifts_in_r²SCAN_of_the_cell's_106_O_other_than_a_hydroxyl's": {"mean_change_from_the_perfect_film_of_the_21_within_4_Å_eV": 0.16, "greatest_eV": {"here": 0.91, "at_the_same_sites_in_the_perfect_film": 0.87}, "number_over_+0.8_eV": {"here": 4, "at_the_same_sites_in_the_perfect_film": 2}}, "rough_addition_to_the_shifts_beside_the_defect_if_it_were_alone,_with_no_background_or_free_carriers,_as_a_point_charge_in_the_film's_calculated_static_permittivity_eV": 0.4, "mean_seconds_for_one_hole_on_16_vCPUs,_with_the_last_two_starting_from_r²SCAN's_orbitals": {"the start in PBEsol": 274, "r²SCAN": 430, "LAK": 512, "HSE06": 2678}, "run_times": ["r²SCAN ground state, with core levels and field gradients, in VASP, 2 runs (180 to 181 atoms): 618 to 738 s each on 16 vCPUs (AMD EPYC, Intel Xeon).", "single points with a core hole in r²SCAN, then LAK, then HSE06, in VASP, 2 runs (181 atoms): 3,195 to 4,601 s each on 16 vCPUs (AMD EPYC).", "LAK ground state, with core levels and field gradients, in VASP (181 atoms): 839 s on 16 vCPUs (Intel Xeon).", "HSE06 ground state, with core levels and field gradients, in VASP (181 atoms): 3,431 s on 16 vCPUs (Intel Xeon)."]}